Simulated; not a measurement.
{"formula": "LaNi4Pd", "space_group": "Cmmm", "property": "magnetic moments under pressure", "method": {"name": "r²SCAN, from cells of slightly less and more volume with the shape and atoms relaxed, at 0 K", "program": "dft", "known_error": "In our tests of r²SCAN on three strongly magnetic metals, the net moment's fall with pressure was within 12% of the measured one in two of them, but three times too small in YFe₂, and in 29 crystals whose d ln m/d ln V was 1 or more, another meta-GGA found no magnetic order in half, and typically differed by a factor of two in the rest."}, "notes": ["The remaining notes are on the crystal's structure and ground state.", "r²SCAN can give a metal moments that are too large, or that the real one lacks, and can choose the wrong order."], "structure": {"cell": {"a": 4.872, "b": 9.166, "c": 4.001}, "sites": [["La", "2a", 0, 0, 0], ["Ni", "4f", 0.25, 0.25, 0.5], ["Ni", "4i", 0, 0.3116, 0], ["Pd", "2c", 0.5, 0, 0.5]], "relaxed_in": "r²SCAN", "starting_structure": "a guess, made by putting other elements into another crystal's structure, and relaxing or resizing it with learned potentials"}, "values": {"log_moment_slope_with_log_volume": 1.84, "hydrostatic_bulk_modulus_GPa": 142}, "ground_state": {"method": "r²SCAN", "program": "dft", "energy_above_hull_meV_per_atom": 14, "magnetic_order": "ferromagnetic"}, "notes_on_the_results": {"notes": ["With 2% less and more volume (steps of 0.02 in ln V), and the shape and atoms relaxed, in the same magnetic order, the pressure changes by +2.98 and −2.69 GPa, which is a bulk modulus of 142 GPa. Each 1% of volume changes a by 0.31%, b by 0.41% and c by 0.27%.", "The integral of the spin density's size, which is 0.43 μB per atom, changes by −3.38% when squeezed and by +3.96% when stretched, so d ln m/d ln V is 1.84. The net moment changes by −0.048 and +0.063 μB per formula unit."]}, "run_times": {"this_property": ["r²SCAN relaxation in a fixed cell, 6 runs (6 atoms, 960 k-points, spin-polarised): from 17 s (1 step) to 26 s (3 steps) on 16 vCPUs (AMD EPYC), summing to 2.0 min."]}}